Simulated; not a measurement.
{"formula": "Bi4Ge3O12", "space_group": "I-43d", "property": "Bader charges", "method": {"name": "r²SCAN, with Bader's analysis of the density", "program": "our DFT code", "known_error": "In our tests on over 100 crystals, our DFT code's and VASP's mean charges of an element differed by 0.01 e in the median, and by about 0.3 e at most, in perchlorates, where our DFT code's match a calculation with all the electrons."}, "notes": ["A Bader charge is not an oxidation state: in a salt it's usually smaller, and in an alloy it also counts how the atoms share the space.", "Our own script averages the atoms' charges, and gives any maximum of the density on a bond between two like atoms of a non-metal or metalloid to those atoms.", "The values leave out spin–orbit coupling.", "The remaining notes are on the crystal's structure and ground state.", "With spin–orbit coupling a gap in r²SCAN is usually too narrow, so it needn't be nearer the real one than the gap without."], "caution": "The crystal's structure or ground state is in some doubt; see the notes after the results.", "values": {"mean_charges_e": {"Bi": 2.04, "Ge": 2.46, "O": -1.3}, "mean_basin_volumes_Å3": {"Bi": 20.1, "Ge": 8.0, "O": 15.6}}, "structure": {"cell": {"a": 10.543}, "sites": [["Bi", "16c", 0.0865, 0.0865, 0.0865], ["Ge", "12a", 0.375, 0, 0.25], ["O", "48e", 0.0383, 0.1238, 0.6804]], "relaxed_in": "r²SCAN", "starting_structure": "a measured one from the Crystallography Open Database"}, "ground_state": {"method": "r²SCAN", "program": "our DFT code", "energy_above_hull_meV_per_atom": 0, "magnetic_order": "none"}, "notes_on_the_results": {"notes": ["The remaining notes are on the crystal's structure and ground state.", "The ground state's band edges weren't searched for again with spin–orbit coupling, so its gap with that may be too wide.", "Without spin–orbit coupling, a wide gap in r²SCAN of an oxide of Bi is typically within about 10% of the measured edge of absorption."]}, "run_times": {"this_property": ["Our DFT code, r²SCAN single point with Bader charges (38 atoms, 4×4×4 k-mesh): 31 s on 4 vCPUs (AMD EPYC)."]}}